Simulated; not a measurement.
{"title": "On β-ZrF₄(-111), one Zr atom takes 3 OCH₃ in exchange for the surface's halide", "sort": "ligand exchange", "process": "A model of a step in thermal atomic layer etching. Materials and reagents are varied systematically, so this pair needn't be a known or workable etch.", "surface": "β-ZrF₄(-111). The reacting atom is one of the top Zr atoms, chosen for its low coordination. It starts with 6 F as neighbours, of which 1 F is terminal.", "notation": "Each energy is that of its equation's right side less the left, so it's negative where energy is released. What isn't in square brackets is a gas.", "series": [{"series": "On fluorides and fluorinated surfaces, a metal atom takes 3 OCH₃ in exchange for the surface's halide", "what_changes": "the surface", "here": "β-ZrF₄(-111)"}, {"series": "On surfaces of ZrF₄, a metal atom takes 3 OCH₃ in exchange for the surface's halide", "what_changes": "the face or the site", "here": "β-ZrF₄(-111)"}, {"series": "On β-ZrF₄(-111), one Zr atom takes 3 of an anionic ligand in exchange for the surface's halide", "what_changes": "the ligand", "here": "OCH₃"}, {"series": "On β-ZrF₄(-111), one Zr atom takes one OCH₃ after another", "what_changes": "their number", "here": 3}], "method": {"slab": "The slab was cut from the crystal, at r²SCAN+rVV10's lattice, as a stoichiometric and nonpolar one whose ending the learned potential PET-MAD chose. Both its sides were relaxed in r²SCAN+rVV10 before its lowest atoms were held. For this record DFT relaxed all but the 40 held atoms of the slab's 135 (Zr₂₇F₁₀₈), in a periodic cell of 12.59 by 15.35 Å at 112° (1.80 nm²) that is 30 Å high.", "dft": "Plane-wave PAW DFT in our DFT code, with a cutoff of 570 eV (around which the plane waves fade out), the Γ point alone, Gaussian smearing of 0.02 eV and a dipole correction. Each gas is one molecule in a box, at the same cutoff. Structures were converged on r²SCAN+rVV10's own forces, to 0.03 eV/Å unless a doubt says otherwise, by our optimiser, in which a learned potential only chooses the next point. Each energy is then a single point with a search for lower electronic states, magnetic ones included. The values in HSE06-D3(BJ), rev-vdW-DF2, RPBE and ωB97M-V are such single points on r²SCAN+rVV10's structures, and not those methods' own minima or saddles. RPBE has no dispersion term, so can put a state that dispersion binds, as it does a large adsorbed molecule, far too high.", "search": "Each changed surface was searched with the potential PET-MAD-S 1.6, learned from r²SCAN without spin, with D3(BJ) added, in 432 to 480 relaxations from random starts, short hot dynamics, ligands placed anew and hops of anions. Only forms in which every ligand is whole and bonded to the reacting atom, and no other metal atom has moved by over 1.6 Å, were counted. Those counts include a deeper search, from new starts and with more moves of anions, for the surface with 2 OCH₃ on its Zr atom and 2 F fewer, the surface with 3 OCH₃ on its Zr atom and 3 F fewer and the surface without its Zr atom and 4 F. The vacancy was also searched without the limit on moves, which gained 0.1 eV at most. Molecules' shapes and spins were searched with the learned potential OrbMol-v2. DFT relaxed the lowest one or few of each, and its own lowest is given. A lower form may exist.", "crystal": "The bulk crystal is ZrF₄ in the space group C2/c, relaxed in r²SCAN+rVV10, with a 3×3×4 mesh of k-points."}, "known_errors": ["This sort missed our check against the temperatures at which chlorosilanes and TiCl₄ begin to etch fluoride powders, which tests only an order. Over 17 cases, the energy of an atom's whole removal from one flat face in r²SCAN+rVV10 put 28 of 38 like pairs (74%) in the measured order, where the mark was 75% and chance gives 50%. Those cases rest on seven slabs, and no other ligand or sort of surface was tested.", "A search with twice the effort and another seed led DFT to a form of one of the changed surfaces over 0.1 eV lower in 11 of 46 repeated cases (by up to 1.33 eV). Those repeats were made without any deeper search. On halides, slabs with 1.5 to 2.1 times the atoms changed 12 cases' energies by 0.076 eV on average (2.1% of their mean size), and by at most 0.22. VASP, on the same structures and where it found the same total moments, changed 26 cases' energies by 0.035 eV on average (1.3% of their mean size), and by at most 0.18. A finer k-mesh changed 24 cases' energies by 0.007 eV on average (0.2% of their mean size), and by at most 0.08.", "With two or more ligands on the atom, one search alone can miss a far lower form. ", "Molecules and crystals passed our check of the changes between like cases, against measured or tabulated enthalpies, which include the vibrations that these energies lack. r²SCAN+rVV10's mean errors, with their shares of the enthalpies' mean size, were 0.17 eV (5%) for 19 sublimations of halides, 0.10 eV (9%) for 13 gaseous dimers and adducts, 0.31 eV (33%) for 9 gas reactions that each exchange two to four F for Cl (half of it from InF₃ alone) and 0.33 eV (35%) for 4 reactions that form gaseous acetylacetonates. In the first two groups its values mostly lie above the enthalpies. On r²SCAN+rVV10's structures the four shares were 4, 8, 50 and 52% in HSE06-D3(BJ); 11, 10, 39 and 46% in rev-vdW-DF2; 43, 42, 41 and 53% in RPBE; 4, 5, 35 and 24% in ωB97M-V.", "Energies are electronic ones, extrapolated to no smearing, with no zero-point, thermal or entropy terms and no spin–orbit coupling. They hold for this slab and coverage, and the slab's size wasn't varied for this case.", "These are differences between minima. No barrier was calculated, nor any decomposition of the ligands, and each gas is the one written molecule, though some would condense or form larger ones."], "values": [{"quantity": "energy to take up the last ligand from its acid", "definition": "[the surface with 2 OCH₃ on its Zr atom and 2 F fewer] + CH₃OH → [the surface with 3 OCH₃ on its Zr atom and 3 F fewer] + HF", "eV": {"r²SCAN+rVV10": 0.41, "HSE06-D3(BJ)": 0.39, "rev-vdW-DF2": 0.39, "RPBE": 0.81, "ωB97M-V": 0.37}, "agreement": "The 4 methods with dispersion agree on the sign, and span 0.04 eV, or 10% of r²SCAN+rVV10's value. RPBE, without dispersion, has the same sign as r²SCAN+rVV10."}, {"quantity": "energy for the atom to leave with its ligands", "definition": "[the surface with 3 OCH₃ on its Zr atom and 3 F fewer] → [the surface without its Zr atom and 4 F] + ZrF(OCH₃)₃", "eV": {"r²SCAN+rVV10": 3.31, "HSE06-D3(BJ)": 2.88, "rev-vdW-DF2": 2.53, "RPBE": 0.26, "ωB97M-V": 3.29}, "agreement": "The 4 methods with dispersion agree on the sign, and span 0.78 eV, or 24% of r²SCAN+rVV10's value. RPBE, without dispersion, has the same sign as r²SCAN+rVV10."}, {"quantity": "energy for the atom to leave as its plain halide", "definition": "[the starting surface] → [the surface without its Zr atom and 4 F] + ZrF₄", "eV": {"r²SCAN+rVV10": 2.75, "HSE06-D3(BJ)": 2.41, "rev-vdW-DF2": 2.02, "RPBE": 0.52, "ωB97M-V": 2.74}, "agreement": "The 4 methods with dispersion agree on the sign, and span 0.73 eV, or 27% of r²SCAN+rVV10's value. RPBE, without dispersion, has the same sign as r²SCAN+rVV10."}, {"quantity": "energy of the whole removal from this site", "definition": "[the starting surface] + 3 CH₃OH → [the surface without its Zr atom and 4 F] + ZrF(OCH₃)₃ + 3 HF", "eV": {"r²SCAN+rVV10": 4.1, "HSE06-D3(BJ)": 3.62, "rev-vdW-DF2": 3.29, "RPBE": 2.02, "ωB97M-V": 4.03}, "agreement": "The 4 methods with dispersion agree on the sign, and span 0.81 eV, or 20% of r²SCAN+rVV10's value. RPBE, without dispersion, has the same sign as r²SCAN+rVV10."}, {"quantity": "energy of the whole removal from the bulk crystal", "definition": "[one Zr atom's share of the bulk crystal] + 3 CH₃OH → ZrF(OCH₃)₃ + 3 HF", "eV": {"r²SCAN+rVV10": 3.95, "HSE06-D3(BJ)": 3.49, "rev-vdW-DF2": 3.15, "RPBE": 1.87, "ωB97M-V": 3.91}, "agreement": "The 4 methods with dispersion agree on the sign, and span 0.80 eV, or 20% of r²SCAN+rVV10's value. RPBE, without dispersion, has the same sign as r²SCAN+rVV10."}, {"quantity": "energy to take up the last ligand from another reagent", "definition": "[the surface with 2 OCH₃ on its Zr atom and 2 F fewer] + Si(CH₃)₃(OCH₃) → [the surface with 3 OCH₃ on its Zr atom and 3 F fewer] + SiF(CH₃)₃", "eV": {"r²SCAN+rVV10": -0.14, "HSE06-D3(BJ)": -0.12, "rev-vdW-DF2": -0.11, "RPBE": 0.19, "ωB97M-V": -0.15}, "agreement": "The 4 methods with dispersion agree on the sign, and span 0.04 eV, or 29% of r²SCAN+rVV10's value. RPBE, without dispersion, has the opposite sign to r²SCAN+rVV10."}, {"quantity": "energy of the whole removal from this site by that reagent", "definition": "[the starting surface] + 3 Si(CH₃)₃(OCH₃) → [the surface without its Zr atom and 4 F] + ZrF(OCH₃)₃ + 3 SiF(CH₃)₃", "eV": {"r²SCAN+rVV10": 2.46, "HSE06-D3(BJ)": 2.1, "rev-vdW-DF2": 1.78, "RPBE": 0.17, "ωB97M-V": 2.48}, "agreement": "The 4 methods with dispersion agree on the sign, and span 0.70 eV, or 28% of r²SCAN+rVV10's value. RPBE, without dispersion, has the same sign as r²SCAN+rVV10."}], "notes": ["In the search for the surface with 3 OCH₃ on its Zr atom and 3 F fewer, the learned potential met a form 0.24 eV below its own lowest, in which a ligand was no longer bonded to the reacting atom, and which DFT didn't calculate. That form was passed over, so the state may be metastable."], "states": {"about": "All of these are r²SCAN+rVV10's, unless a key names another method. An atom's number is its place in the cell, and a bonded neighbour is any atom within about 1.3 times the sum of the covalent radii. A slab's gap and edges are those of the whole thin slab at its k-points, surface states and underside included, so they aren't the material's own. Where a molecule has no bound empty level, its LUMO is a state of its box. The dipole is the whole cell's, and is positive where its positive end is on top. Numbers differ from state to state. Positions are those of the reacting atom, its ligands and their bonded neighbours, or of the atoms around a vacancy, with the vacuum along +z.", "each": [{"state": "the starting surface", "formula": "Zr₂₇F₁₀₈", "bonded_neighbours_Å": {"Zr17": "F112 1.88, F49 1.99, F70 2.06, F61 2.09, F73 2.10, F77 2.11"}, "bonds_that_tie_it_to_the_surface_Å": {"Zr17": [1.99, 2.06, 2.09, 2.1, 2.11]}, "bader_charges_e": {"Zr17": 2.89}, "gap_eV": {"r²SCAN+rVV10": 5.53, "HSE06-D3(BJ)": 7.02}, "band_edges_from_the_vacuum_eV": {"r²SCAN+rVV10": {"highest_filled": -10.1, "lowest_empty": -4.57}, "HSE06-D3(BJ)": {"highest_filled": -11.23, "lowest_empty": -4.21}}, "dipole_e_Å": 0.5, "positions_Å": "Zr17 1.14 2.70 14.74; F49 -0.49 1.56 14.67; F61 -0.09 4.36 14.44; F70 2.49 1.14 14.52; F73 2.74 4.02 14.41; F77 0.91 2.79 12.64; F112 1.22 2.90 16.60"}, {"state": "the surface with 2 OCH₃ on its Zr atom and 2 F fewer", "formula": "Zr₂₇C₂H₆O₂F₁₀₆", "other_starts_relaxed_by_dft_lie_higher_by_eV": [0.0, 0.05, 0.07], "bonded_neighbours_Å": {"Zr17": "O134 1.88, O139 2.14, F49 2.03, F76 2.10, F72 2.12, F61 2.15"}, "bonds_that_tie_it_to_the_surface_Å": {"Zr17": [2.03, 2.1, 2.12, 2.15]}, "ligands'_bonds_to_metal_atoms_Å": ["OCH₃: O134–Zr17 1.88", "OCH₃: O139–Zr14 2.18, O139–Zr17 2.14"], "rise_from_its_starting_place_Å": -0.04, "bader_charges_e": {"Zr17": 2.79, "O134": -1.17, "O139": -1.21, "sum over the ligands": -1.12}, "gap_eV": {"r²SCAN+rVV10": 4.52, "HSE06-D3(BJ)": 5.72}, "dipole_e_Å": 1.3}, {"state": "the surface with 3 OCH₃ on its Zr atom and 3 F fewer", "formula": "Zr₂₇C₃H₉O₃F₁₀₅", "other_starts_relaxed_by_dft_lie_higher_by_eV": [0.02, 0.04, 0.14], "bonded_neighbours_Å": {"Zr17": "O133 1.89, O143 2.16, O138 2.20, F49 2.04, F61 2.10, F72 2.13"}, "bonds_that_tie_it_to_the_surface_Å": {"Zr17": [2.04, 2.1, 2.13]}, "ligands'_bonds_to_metal_atoms_Å": ["OCH₃: O133–Zr17 1.89", "OCH₃: O138–Zr14 2.15, O138–Zr17 2.20, C139–Zr14 2.73", "OCH₃: O143–Zr11 2.18, O143–Zr17 2.16"], "rise_from_its_starting_place_Å": 0.01, "bader_charges_e": {"Zr17": 2.78, "O133": -1.19, "O138": -1.21, "O143": -1.21, "sum over the ligands": -1.78}, "gap_eV": {"r²SCAN+rVV10": 4.34, "HSE06-D3(BJ)": 5.61}, "band_edges_from_the_vacuum_eV": {"r²SCAN+rVV10": {"highest_filled": -7.89, "lowest_empty": -3.56}, "HSE06-D3(BJ)": {"highest_filled": -8.8, "lowest_empty": -3.18}}, "dipole_e_Å": 1.5, "positions_Å": "Zr11 -1.72 5.13 13.32; Zr14 4.12 0.10 13.55; Zr17 1.12 2.71 14.74; F49 -0.54 1.54 14.64; F61 0.85 2.82 12.67; F72 2.75 4.05 14.42; O133 1.16 2.83 16.63; C134 1.04 3.01 18.01; H135 -0.02 2.97 18.30; H136 1.58 2.22 18.54; H137 1.46 3.98 18.30; O138 2.67 1.15 14.74; C139 3.12 0.68 16.03; H140 3.32 1.52 16.69; H141 2.40 -0.02 16.45; H142 4.08 0.13 15.93; O143 -0.08 4.50 14.61; C144 0.10 5.45 15.69; H145 -0.27 6.44 15.40; H146 -0.46 5.11 16.57; H147 1.16 5.55 15.93"}, {"state": "CH₃OH", "formula": "CH₄O", "bonded_neighbours_Å": {"H1": "O2 0.96"}, "bader_charges_e": {"H1": 0.56, "O2": -1.11}}, {"state": "HF", "formula": "HF", "bonded_neighbours_Å": {"H1": "F2 0.92"}, "bader_charges_e": {"H1": 0.72, "F2": -0.72}}, {"state": "the surface without its Zr atom and 4 F", "formula": "Zr₂₆F₁₀₄", "other_starts_relaxed_by_dft_lie_higher_by_eV": [0.15, 0.15, 0.18, 0.33], "bonded_neighbours_Å": {"F58": "Zr11 1.89", "F73": "Zr9 2.07, Zr12 2.27", "F67": "Zr14 1.88", "F107": "Zr10 1.88", "Zr11": "F58 1.89, F71 2.02, F105 2.02, F70 2.05, F44 2.08, F59 2.09", "Zr10": "F107 1.88, F55 2.07, F75 2.08, F56 2.09, F57 2.11, F52 2.13, F110 2.28", "Zr5": "F113 1.87, F95 1.99, F102 2.05, F40 2.07, F38 2.07, F94 2.14", "Zr12": "8 F at 2.07 to 2.27"}, "gap_eV": {"r²SCAN+rVV10": 5.57, "HSE06-D3(BJ)": 7.06}, "dipole_e_Å": 0.59, "positions_Å": "Zr5 -2.68 0.66 13.76; Zr10 4.08 5.87 13.94; Zr11 -1.80 5.21 13.11; Zr12 3.36 3.15 10.77; F58 -1.34 3.99 14.48; F67 3.82 1.12 14.95; F73 1.38 3.25 11.87; F107 3.25 5.22 15.50"}, {"state": "ZrF(OCH₃)₃", "formula": "ZrC₃H₉O₃F", "bonded_neighbours_Å": {"Zr1": "O13 1.92, O3 1.92, O8 1.92, F2 1.93"}, "bader_charges_e": {"Zr1": 2.65, "F2": -0.73, "O3": -1.25, "O8": -1.25, "O13": -1.25}, "homo_lumo_gap_eV": {"r²SCAN+rVV10": 6.31, "HSE06-D3(BJ)": 6.84}, "positions_Å": "Zr1 9.17 9.49 8.96; F2 10.93 8.96 8.37; O3 7.98 7.99 8.81; C4 7.02 6.97 8.75; H5 7.42 6.11 8.21; H6 6.74 6.65 9.75; H7 6.13 7.33 8.23; O8 9.28 10.07 10.79; C9 9.21 10.52 12.11; H10 10.21 10.54 12.55; H11 8.59 9.85 12.71; H12 8.79 11.52 12.16; O13 8.55 10.93 7.84; C14 8.00 11.98 7.10; H15 8.65 12.22 6.25; H16 7.02 11.69 6.71; H17 7.89 12.87 7.72"}, {"state": "ZrF₄", "formula": "ZrF₄", "bonded_neighbours_Å": {"Zr1": "F5 1.90, F3 1.90, F2 1.90, F4 1.90"}, "bader_charges_e": {"Zr1": 2.75, "F5": -0.69}}, {"state": "Si(CH₃)₃(OCH₃)", "formula": "SiC₄H₁₂O", "bonded_neighbours_Å": {"Si1": "O14 1.65, C6 1.86, C10 1.87, C2 1.87"}, "bader_charges_e": {"Si1": 3.05, "C10": -0.73, "O14": -1.42}}, {"state": "SiF(CH₃)₃", "formula": "SiC₃H₉F", "bonded_neighbours_Å": {"Si1": "F2 1.61, C11 1.86, C3 1.86, C7 1.86"}, "bader_charges_e": {"Si1": 3.06, "F2": -0.88, "C11": -0.75}}]}, "run_times": ["r²SCAN+rVV10 relaxation in our DFT code, with the learned potential PET-MAD choosing the steps, 19 runs (130 to 147 atoms): 48 to 1,000 s each on 16 vCPUs (AMD EPYC, Intel Xeon).", "r²SCAN+rVV10 single point in our DFT code, with a search for lower electronic states, 19 runs (130 to 147 atoms): 89 to 499 s each on 16 vCPUs (AMD EPYC, AMD EPYC 9755, Intel Xeon, Intel Xeon 6975P-C).", "search for low forms with the learned potential PET-MAD and D3(BJ), 9 runs (130 to 147 atoms): 2,044 to 3,492 s each on 16 vCPUs (AMD EPYC, Intel Xeon).", "search for low forms with the learned potential PET-MAD and D3(BJ) (135 atoms): 2,997 s on 32 vCPUs (AMD EPYC).", "rev-vdW-DF2 single point in our DFT code, with a search for lower electronic states, 5 runs (130 to 147 atoms): 48 to 157 s each on 16 vCPUs (AMD EPYC, Intel Xeon, Intel Xeon 6975P-C).", "RPBE single point in our DFT code, with a search for lower electronic states, 5 runs (130 to 147 atoms): 39 to 123 s each on 16 vCPUs (AMD EPYC, AMD EPYC 9755, Intel Xeon).", "HSE06-D3(BJ) single point in our DFT code, with a search for lower electronic states, 3 runs (130 to 135 atoms): 20 to 23 s each on one H200.", "ωB97M-V single point in our DFT code, with a search for lower electronic states, 3 runs (135 to 147 atoms): 58 to 68 s each on one H100.", "HSE06-D3(BJ) single point in our DFT code, with a search for lower electronic states, 2 runs (143 to 147 atoms): 24 to 27 s each on one H100.", "search for a molecule's low forms with the learned potential OrbMol-v2, 6 runs (2 to 18 atoms): 9 to 38 s each on 8 vCPUs (AMD EPYC, Intel Xeon).", "r²SCAN+rVV10 relaxation of a molecule in our DFT code, with the learned potential OrbMol-v2 choosing the steps, 6 runs (2 to 18 atoms): 12 to 59 s each on 16 vCPUs (AMD EPYC, Intel Xeon).", "r²SCAN+rVV10 single point of a molecule in our DFT code, with a search for lower electronic states, 5 runs (2 to 18 atoms): 32 to 57 s each on 8 vCPUs (AMD EPYC).", "rev-vdW-DF2 single point of a molecule in our DFT code, with a search for lower electronic states, 5 runs (2 to 18 atoms): 18 to 36 s each on 8 vCPUs (AMD EPYC).", "RPBE single point of a molecule in our DFT code, with a search for lower electronic states, 5 runs (2 to 18 atoms): 9 to 18 s each on 8 vCPUs (AMD EPYC).", "HSE06-D3(BJ) single point of a molecule in our DFT code, with a search for lower electronic states, 3 runs (2 to 14 atoms): 19 to 38 s each on 8 vCPUs (AMD EPYC).", "ωB97M-V single point of a molecule in our DFT code, with a search for lower electronic states, 2 runs (2 to 6 atoms): 66 to 80 s each on 8 vCPUs (AMD EPYC).", "ωB97M-V single point in our DFT code, with a search for lower electronic states, 2 runs (130 atoms): 57 to 63 s each on one H200.", "r²SCAN+rVV10 single point of a molecule in our DFT code, with a search for lower electronic states (17 atoms): 58 s on 16 vCPUs (AMD EPYC).", "rev-vdW-DF2 single point of a molecule in our DFT code, with a search for lower electronic states (17 atoms): 28 s on 16 vCPUs (AMD EPYC).", "RPBE single point of a molecule in our DFT code, with a search for lower electronic states (17 atoms): 19 s on 16 vCPUs (Intel Xeon).", "HSE06-D3(BJ) single point of a molecule in our DFT code, with a search for lower electronic states (17 atoms): 60 s on 16 vCPUs (Intel Xeon).", "ωB97M-V single point of a molecule in our DFT code, with a search for lower electronic states (17 atoms): 386 s on 16 vCPUs (Intel Xeon).", "HSE06-D3(BJ) single point of a molecule in our DFT code, with a search for lower electronic states, 2 runs (5 to 18 atoms): 10 to 12 s each on one H200.", "ωB97M-V single point of a molecule in our DFT code, with a search for lower electronic states, 3 runs (5 to 18 atoms): 14 to 20 s each on one H200.", "a run of our DFT code that needed more memory (14 atoms): 55 s on 8 vCPUs (AMD EPYC).", "r²SCAN+rVV10 single point of the bulk crystal in our DFT code, with a search for lower electronic states (30 atoms): 18 s on 16 vCPUs (AMD EPYC).", "rev-vdW-DF2 single point of the bulk crystal in our DFT code, with a search for lower electronic states (30 atoms): 11 s on 16 vCPUs (AMD EPYC).", "RPBE single point of the bulk crystal in our DFT code, with a search for lower electronic states (30 atoms): 10 s on 16 vCPUs (AMD EPYC).", "HSE06-D3(BJ) single point of the bulk crystal in our DFT code, with a search for lower electronic states (30 atoms): 23 s on one H200.", "ωB97M-V single point of the bulk crystal in our DFT code, with a search for lower electronic states (30 atoms): 36 s on one H200."]}